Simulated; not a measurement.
{"series": "A free film of a compound in the phase polar orthorhombic (Pca2₁) with (001) faces, 6 layers of cations thick, in a 1×2 cell, at its crystal's own lattice, with 2 × (OH⁻ added on the polarisation's positive face and H⁺ added on its negative one) in the cell, doped with 1 × (2 N for O and 1 O vacancy) in the cell", "what_changes": "the compound", "about": "These values are gathered from the members' own records, and the series may have further members that aren't given here. A pair of members is compared in the methods that have both. The methods disagree on it if two put it in opposite orders, each by more than any stated margin, and it's otherwise too close to tell if one is within that margin. Signs are counted likewise. A percentage is null where the mean size is within the margin. Agreement between methods doesn't show that they're right.", "quantities": [{"quantity": "the segregation energy from the middle to the top layer, in eV for each atom of the first-named dopant", "methods_and_checks": ["Single points, in VASP unless another code is named, on r²SCAN+rVV10 structures that the learned potential PET-MAD searched, at 0 K with static nuclei. One-shot HSE06 is HSE06's energy and levels on r²SCAN+rVV10's orbitals, without self-consistency. Each member is in the lowest form that was found to keep its phase and its dopants' depth, and their sites in those needn't be alike. r²SCAN+rVV10's segregation energies, against 4 estimated from annealed surfaces (Y in ZrO2 and Al2O3, Ca in MgO and Mg in Al2O3): 143% off on average (our mark is 50%), and 3 are too large in size; 4 of 4 have the right sign. This missed our marks. Their trends across dopants, and the solution energies, are unchecked. A search with twice the effort, from another seed, found a lower form, by over 0.05 eV a cell, in 3 of 35 of the dopants' depths that keep their phase. The largest gain was 1.05 eV a cell, or 70% of their mean solution energy."], "members": [{"member": "HfO2", "note": "Its record lists doubts. With the dopants in the middle, the bonds of a face's layer change by 0.39 Å, though the film passes our mark, so the values that count from it include that rearrangement. Its top is the polarisation's negative face.", "r²SCAN+rVV10": -0.999, "r²SCAN": -0.974, "PBEsol": -0.909, "LDA": -0.965, "one-shot HSE06": -0.913}, {"member": "ZrO2", "note": "Its record lists doubts. With the dopants in the middle, the bonds of a face's layer change by 0.39 Å, though the film passes our mark, so the values that count from it include that rearrangement. Its top is the polarisation's negative face.", "r²SCAN+rVV10": -0.941, "r²SCAN": -0.922, "PBEsol": -0.861, "LDA": -0.92, "one-shot HSE06": -0.874}, {"member": "Hf0.5Zr0.5O2", "note": "Its record lists doubts. With the dopants in the middle, the bonds of a face's layer change by 0.39 Å, though the film passes our mark, so the values that count from it include that rearrangement. Its top is the polarisation's negative face.", "r²SCAN+rVV10": -0.997, "r²SCAN": -0.966, "PBEsol": -0.923, "LDA": -1.001, "one-shot HSE06": -0.917}], "agreement": {"margin": 0.03, "all methods": {"on_each_member's_sign": {"agree": 3, "disagree": 0}, "on_each_pair's_order": {"agree": 2, "disagree": 0, "too_close_to_tell": 1}}, "r²SCAN against r²SCAN+rVV10": {"on_each_member's_sign": {"agree": 3, "disagree": 0}, "on_each_pair's_order": {"agree": 2, "disagree": 0, "too_close_to_tell": 1}, "mean_difference": 0.025, "mean_absolute_difference_as_percent_of_the_mean_size": 2.6, "mean_absolute_difference_in_changes_between_members_as_percent_of_their_mean_size": 20.7}, "PBEsol against r²SCAN+rVV10": {"on_each_member's_sign": {"agree": 3, "disagree": 0}, "on_each_pair's_order": {"agree": 2, "disagree": 0, "too_close_to_tell": 1}, "mean_difference": 0.0813, "mean_absolute_difference_as_percent_of_the_mean_size": 8.3, "mean_absolute_difference_in_changes_between_members_as_percent_of_their_mean_size": 27.6}, "LDA against r²SCAN+rVV10": {"on_each_member's_sign": {"agree": 3, "disagree": 0}, "on_each_pair's_order": {"agree": 2, "disagree": 0, "too_close_to_tell": 1}, "mean_difference": 0.017, "mean_absolute_difference_as_percent_of_the_mean_size": 2.0, "mean_absolute_difference_in_changes_between_members_as_percent_of_their_mean_size": 65.5}, "one-shot HSE06 against r²SCAN+rVV10": {"on_each_member's_sign": {"agree": 3, "disagree": 0}, "on_each_pair's_order": {"agree": 2, "disagree": 0, "too_close_to_tell": 1}, "mean_difference": 0.0777, "mean_absolute_difference_as_percent_of_the_mean_size": 7.9, "mean_absolute_difference_in_changes_between_members_as_percent_of_their_mean_size": 32.8}}}, {"quantity": "the segregation energy from the middle to the bottom layer, in eV for each atom of the first-named dopant", "methods_and_checks": ["Single points, in VASP unless another code is named, on r²SCAN+rVV10 structures that the learned potential PET-MAD searched, at 0 K with static nuclei. One-shot HSE06 is HSE06's energy and levels on r²SCAN+rVV10's orbitals, without self-consistency. Each member is in the lowest form that was found to keep its phase and its dopants' depth, and their sites in those needn't be alike. r²SCAN+rVV10's segregation energies, against 4 estimated from annealed surfaces (Y in ZrO2 and Al2O3, Ca in MgO and Mg in Al2O3): 143% off on average (our mark is 50%), and 3 are too large in size; 4 of 4 have the right sign. This missed our marks. Their trends across dopants, and the solution energies, are unchecked. A search with twice the effort, from another seed, found a lower form, by over 0.05 eV a cell, in 3 of 35 of the dopants' depths that keep their phase. The largest gain was 1.05 eV a cell, or 70% of their mean solution energy."], "members": [{"member": "HfO2", "note": "Its record lists doubts. With the dopants in the middle, the bonds of a face's layer change by 0.39 Å, though the film passes our mark, so the values that count from it include that rearrangement. Its top is the polarisation's negative face.", "r²SCAN+rVV10": -0.705, "r²SCAN": -0.71, "PBEsol": -0.62, "LDA": -0.596, "one-shot HSE06": -0.666}, {"member": "ZrO2", "note": "Its record lists doubts. With the dopants in the middle, the bonds of a face's layer change by 0.39 Å, though the film passes our mark, so the values that count from it include that rearrangement. Its top is the polarisation's negative face.", "r²SCAN+rVV10": -0.802, "r²SCAN": -0.793, "PBEsol": -0.789, "LDA": -0.837, "one-shot HSE06": -0.74}, {"member": "Hf0.5Zr0.5O2", "note": "Its record lists doubts. With the dopants in the middle, the bonds of a face's layer change by 0.39 Å, though the film passes our mark, so the values that count from it include that rearrangement. Its top is the polarisation's negative face.", "r²SCAN+rVV10": -0.732, "r²SCAN": -0.735, "PBEsol": -0.656, "LDA": -0.657, "one-shot HSE06": -0.698}], "agreement": {"margin": 0.03, "all methods": {"on_each_member's_sign": {"agree": 3, "disagree": 0}, "on_each_pair's_order": {"agree": 2, "disagree": 0, "too_close_to_tell": 1}}, "r²SCAN against r²SCAN+rVV10": {"on_each_member's_sign": {"agree": 3, "disagree": 0}, "on_each_pair's_order": {"agree": 2, "disagree": 0, "too_close_to_tell": 1}, "mean_difference": 0.000333, "mean_absolute_difference_as_percent_of_the_mean_size": 0.8, "mean_absolute_difference_in_changes_between_members_as_percent_of_their_mean_size": 14.4}, "PBEsol against r²SCAN+rVV10": {"on_each_member's_sign": {"agree": 3, "disagree": 0}, "on_each_pair's_order": {"agree": 2, "disagree": 0, "too_close_to_tell": 1}, "mean_difference": 0.058, "mean_absolute_difference_as_percent_of_the_mean_size": 7.8, "mean_absolute_difference_in_changes_between_members_as_percent_of_their_mean_size": 74.2}, "LDA against r²SCAN+rVV10": {"on_each_member's_sign": {"agree": 3, "disagree": 0}, "on_each_pair's_order": {"agree": 2, "disagree": 0, "too_close_to_tell": 1}, "mean_difference": 0.0497, "mean_absolute_difference_as_percent_of_the_mean_size": 9.8, "mean_absolute_difference_in_changes_between_members_as_percent_of_their_mean_size": 148.5}, "one-shot HSE06 against r²SCAN+rVV10": {"on_each_member's_sign": {"agree": 3, "disagree": 0}, "on_each_pair's_order": {"agree": 2, "disagree": 0, "too_close_to_tell": 1}, "mean_difference": 0.045, "mean_absolute_difference_as_percent_of_the_mean_size": 6.0, "mean_absolute_difference_in_changes_between_members_as_percent_of_their_mean_size": 28.9}}}, {"quantity": "the solution energy in the middle, against free NH3 and H2O at 0 K, in eV for each atom of the first-named dopant", "methods_and_checks": ["Single points, in VASP unless another code is named, on r²SCAN+rVV10 structures that the learned potential PET-MAD searched, at 0 K with static nuclei. One-shot HSE06 is HSE06's energy and levels on r²SCAN+rVV10's orbitals, without self-consistency. Each member is in the lowest form that was found to keep its phase and its dopants' depth, and their sites in those needn't be alike. r²SCAN+rVV10's segregation energies, against 4 estimated from annealed surfaces (Y in ZrO2 and Al2O3, Ca in MgO and Mg in Al2O3): 143% off on average (our mark is 50%), and 3 are too large in size; 4 of 4 have the right sign. This missed our marks. Their trends across dopants, and the solution energies, are unchecked. A search with twice the effort, from another seed, found a lower form, by over 0.05 eV a cell, in 3 of 35 of the dopants' depths that keep their phase. The largest gain was 1.05 eV a cell, or 70% of their mean solution energy."], "members": [{"member": "HfO2", "note": "Its record lists doubts. With the dopants in the middle, the bonds of a face's layer change by 0.39 Å, though the film passes our mark, so the values that count from it include that rearrangement. Its top is the polarisation's negative face.", "r²SCAN+rVV10": 3.03, "r²SCAN": 2.946, "PBEsol": 2.674, "LDA": 2.934, "one-shot HSE06": 2.681}, {"member": "ZrO2", "note": "Its record lists doubts. With the dopants in the middle, the bonds of a face's layer change by 0.39 Å, though the film passes our mark, so the values that count from it include that rearrangement. Its top is the polarisation's negative face.", "r²SCAN+rVV10": 2.958, "r²SCAN": 2.884, "PBEsol": 2.615, "LDA": 2.881, "one-shot HSE06": 2.647}, {"member": "Hf0.5Zr0.5O2", "note": "Its record lists doubts. With the dopants in the middle, the bonds of a face's layer change by 0.39 Å, though the film passes our mark, so the values that count from it include that rearrangement. Its top is the polarisation's negative face.", "r²SCAN+rVV10": 3.033, "r²SCAN": 2.946, "PBEsol": 2.684, "LDA": 2.968, "one-shot HSE06": 2.698}], "agreement": {"margin": 0.03, "all methods": {"on_each_member's_sign": {"agree": 3, "disagree": 0}, "on_each_pair's_order": {"agree": 2, "disagree": 0, "too_close_to_tell": 1}}, "r²SCAN against r²SCAN+rVV10": {"on_each_member's_sign": {"agree": 3, "disagree": 0}, "on_each_pair's_order": {"agree": 2, "disagree": 0, "too_close_to_tell": 1}, "mean_difference": -0.0817, "mean_absolute_difference_as_percent_of_the_mean_size": 2.7, "mean_absolute_difference_in_changes_between_members_as_percent_of_their_mean_size": 17.3}, "PBEsol against r²SCAN+rVV10": {"on_each_member's_sign": {"agree": 3, "disagree": 0}, "on_each_pair's_order": {"agree": 2, "disagree": 0, "too_close_to_tell": 1}, "mean_difference": -0.349, "mean_absolute_difference_as_percent_of_the_mean_size": 11.6, "mean_absolute_difference_in_changes_between_members_as_percent_of_their_mean_size": 17.3}, "LDA against r²SCAN+rVV10": {"on_each_member's_sign": {"agree": 3, "disagree": 0}, "on_each_pair's_order": {"agree": 2, "disagree": 0, "too_close_to_tell": 1}, "mean_difference": -0.0793, "mean_absolute_difference_as_percent_of_the_mean_size": 2.6, "mean_absolute_difference_in_changes_between_members_as_percent_of_their_mean_size": 41.3}, "one-shot HSE06 against r²SCAN+rVV10": {"on_each_member's_sign": {"agree": 3, "disagree": 0}, "on_each_pair's_order": {"agree": 2, "disagree": 0, "too_close_to_tell": 1}, "mean_difference": -0.332, "mean_absolute_difference_as_percent_of_the_mean_size": 11.0, "mean_absolute_difference_in_changes_between_members_as_percent_of_their_mean_size": 50.7}}}, {"quantity": "the solution energy in the top layer, against free NH3 and H2O at 0 K, in eV for each atom of the first-named dopant", "methods_and_checks": ["Single points, in VASP unless another code is named, on r²SCAN+rVV10 structures that the learned potential PET-MAD searched, at 0 K with static nuclei. One-shot HSE06 is HSE06's energy and levels on r²SCAN+rVV10's orbitals, without self-consistency. Each member is in the lowest form that was found to keep its phase and its dopants' depth, and their sites in those needn't be alike. r²SCAN+rVV10's segregation energies, against 4 estimated from annealed surfaces (Y in ZrO2 and Al2O3, Ca in MgO and Mg in Al2O3): 143% off on average (our mark is 50%), and 3 are too large in size; 4 of 4 have the right sign. This missed our marks. Their trends across dopants, and the solution energies, are unchecked. A search with twice the effort, from another seed, found a lower form, by over 0.05 eV a cell, in 3 of 35 of the dopants' depths that keep their phase. The largest gain was 1.05 eV a cell, or 70% of their mean solution energy."], "members": [{"member": "HfO2", "note": "Its record lists doubts. With the dopants in the middle, the bonds of a face's layer change by 0.39 Å, though the film passes our mark, so the values that count from it include that rearrangement. Its top is the polarisation's negative face.", "r²SCAN+rVV10": 2.031, "r²SCAN": 1.972, "PBEsol": 1.766, "LDA": 1.969, "one-shot HSE06": 1.768}, {"member": "ZrO2", "note": "Its record lists doubts. With the dopants in the middle, the bonds of a face's layer change by 0.39 Å, though the film passes our mark, so the values that count from it include that rearrangement. Its top is the polarisation's negative face.", "r²SCAN+rVV10": 2.016, "r²SCAN": 1.962, "PBEsol": 1.754, "LDA": 1.961, "one-shot HSE06": 1.774}, {"member": "Hf0.5Zr0.5O2", "note": "Its record lists doubts. With the dopants in the middle, the bonds of a face's layer change by 0.39 Å, though the film passes our mark, so the values that count from it include that rearrangement. Its top is the polarisation's negative face.", "r²SCAN+rVV10": 2.036, "r²SCAN": 1.98, "PBEsol": 1.761, "LDA": 1.967, "one-shot HSE06": 1.78}], "agreement": {"margin": 0.03, "all methods": {"on_each_member's_sign": {"agree": 3, "disagree": 0}, "on_each_pair's_order": {"agree": 0, "disagree": 0, "too_close_to_tell": 3}}, "r²SCAN against r²SCAN+rVV10": {"on_each_member's_sign": {"agree": 3, "disagree": 0}, "on_each_pair's_order": {"agree": 0, "disagree": 0, "too_close_to_tell": 3}, "mean_difference": -0.0563, "mean_absolute_difference_as_percent_of_the_mean_size": 2.8, "mean_absolute_difference_in_changes_between_members_as_percent_of_their_mean_size": null}, "PBEsol against r²SCAN+rVV10": {"on_each_member's_sign": {"agree": 3, "disagree": 0}, "on_each_pair's_order": {"agree": 0, "disagree": 0, "too_close_to_tell": 3}, "mean_difference": -0.267, "mean_absolute_difference_as_percent_of_the_mean_size": 13.2, "mean_absolute_difference_in_changes_between_members_as_percent_of_their_mean_size": null}, "LDA against r²SCAN+rVV10": {"on_each_member's_sign": {"agree": 3, "disagree": 0}, "on_each_pair's_order": {"agree": 0, "disagree": 0, "too_close_to_tell": 3}, "mean_difference": -0.062, "mean_absolute_difference_as_percent_of_the_mean_size": 3.1, "mean_absolute_difference_in_changes_between_members_as_percent_of_their_mean_size": null}, "one-shot HSE06 against r²SCAN+rVV10": {"on_each_member's_sign": {"agree": 3, "disagree": 0}, "on_each_pair's_order": {"agree": 0, "disagree": 0, "too_close_to_tell": 3}, "mean_difference": -0.254, "mean_absolute_difference_as_percent_of_the_mean_size": 12.5, "mean_absolute_difference_in_changes_between_members_as_percent_of_their_mean_size": null}}}, {"quantity": "the change in the top's vacuum level over the bottom's, with the dopants in the top layer, in eV", "methods_and_checks": ["Single points, in VASP unless another code is named, on r²SCAN+rVV10 structures that the learned potential PET-MAD searched, at 0 K with static nuclei. One-shot HSE06 is HSE06's energy and levels on r²SCAN+rVV10's orbitals, without self-consistency. Each member is in the lowest form that was found to keep its phase and its dopants' depth, and their sites in those needn't be alike. It hasn't been checked against measurements. A search with twice the effort, from another seed, found a lower form, by over 0.05 eV a cell, in 3 of 35 of the dopants' depths that keep their phase. The largest gain was 1.05 eV a cell, or 70% of their mean solution energy. With hydrogen on the faces, the levels depend on which of several nearly tied arrangements is lowest. In 33 of our first 94 watered films with several forms, those within 0.1 eV of each other differed by over 0.5 eV in the vacuum's step, and by up to 1.9 eV, or 30% of an ionisation energy. A doped film often has several nearly tied forms, and which is lowest can change the vacuum's step by 1 eV, or as much as its whole size."], "members": [{"member": "HfO2", "note": "Its record lists doubts. With the dopants in the middle, the bonds of a face's layer change by 0.39 Å, though the film passes our mark, so the values that count from it include that rearrangement. Its top is the polarisation's negative face.", "r²SCAN+rVV10": 1.19, "r²SCAN": 1.19, "PBEsol": 1.14, "LDA": 1.15}, {"member": "ZrO2", "note": "Its record lists doubts. With the dopants in the middle, the bonds of a face's layer change by 0.39 Å, though the film passes our mark, so the values that count from it include that rearrangement. Its top is the polarisation's negative face.", "r²SCAN+rVV10": 1.08, "r²SCAN": 1.08, "PBEsol": 1.04, "LDA": 1.06}, {"member": "Hf0.5Zr0.5O2", "note": "Its record lists doubts. With the dopants in the middle, the bonds of a face's layer change by 0.39 Å, though the film passes our mark, so the values that count from it include that rearrangement. Its top is the polarisation's negative face.", "r²SCAN+rVV10": 1.06, "r²SCAN": 1.05, "PBEsol": 1.01, "LDA": 1.03}], "agreement": {"margin": 0.05, "all methods": {"on_each_member's_sign": {"agree": 3, "disagree": 0}, "on_each_pair's_order": {"agree": 2, "disagree": 0, "too_close_to_tell": 1}}, "r²SCAN against r²SCAN+rVV10": {"on_each_member's_sign": {"agree": 3, "disagree": 0}, "on_each_pair's_order": {"agree": 2, "disagree": 0, "too_close_to_tell": 1}, "mean_difference": -0.00333, "mean_absolute_difference_as_percent_of_the_mean_size": 0.3, "mean_absolute_difference_in_changes_between_members_as_percent_of_their_mean_size": 7.7}, "PBEsol against r²SCAN+rVV10": {"on_each_member's_sign": {"agree": 3, "disagree": 0}, "on_each_pair's_order": {"agree": 2, "disagree": 0, "too_close_to_tell": 1}, "mean_difference": -0.0467, "mean_absolute_difference_as_percent_of_the_mean_size": 4.2, "mean_absolute_difference_in_changes_between_members_as_percent_of_their_mean_size": 7.7}, "LDA against r²SCAN+rVV10": {"on_each_member's_sign": {"agree": 3, "disagree": 0}, "on_each_pair's_order": {"agree": 2, "disagree": 0, "too_close_to_tell": 1}, "mean_difference": -0.03, "mean_absolute_difference_as_percent_of_the_mean_size": 2.7, "mean_absolute_difference_in_changes_between_members_as_percent_of_their_mean_size": 15.4}}}]}